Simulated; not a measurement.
{"material": "In₂Se₃-oct on MgAl₂S₄", "family": "stacked monolayers of unlike semiconductors", "design": {"first": "MgAl2S4", "second": "In2Se3-oct"}, "method": "VASP, version 6.6.1. Each free sheet is relaxed in r²SCAN+rVV10 within its structure type, after a rough relaxation in PBEsol. Its band edges against the vacuum are HSE06's, plus the shift that spin–orbit coupling gives them in r²SCAN. A common cell of the two, strained by up to about 3% and relaxed in r²SCAN+rVV10, gives the binding energy, the spacing, and the dipole that joining makes, which is added to the free sheets' offsets.", "check_against_measurements": {"summary": "No barrier for electrons was scored against a measurement in this family. Five between dichalcogenides of Mo, W or Pt were missed by 0.07 eV on average (Baranowski 2017, Li 2021, Catanzaro 2023, Zhao 2024, Zhang 2025). The one that was found for another sheet, from MoS₂ into BN, is converted from two measurements for holes that disagree (Xing 2020, Huberich 2026), and the calculation is 1.3 eV under their mean. The barrier for holes failed its check, mostly through doubtful measurements that it missed by up to 2.8 eV, as from WSe₂ into SnS₂ (Zribi 2019). It was 0.4 to 0.5 eV too small into BN from three dichalcogenides (Ulstrup 2019, Sushko 2020, Magorrian 2022), and 0.4 too large from MoSe₂ into PbI₂ (Xiao 2020). From WS₂ into GaS it is 0.97 eV, against 0.58 for stoichiometric GaS and 0.92 for a sulphur-poor film (Lu 2021). The least change below is a guess from those misses. No binding energy was checked.", "properties": {"barrier for electrons": {"bar": "unchecked", "least_change_taken_as_resolved": "0.6 eV"}}, "failed": {"barrier for holes": "an error in a change of 1.12 eV, against a bar of 0.35 and 1.07 for predicting no change, mostly through three doubtful measurements among nine"}}, "no_result": "The electrons did not reach self-consistency.", "run_times": ["r²SCAN+rVV10 relaxation of a free sheet in VASP, on 9×9 k-points (7 atoms): 466 s on 16 vCPUs (AMD EPYC).", "r²SCAN and HSE06 bands of a free sheet in VASP, on 12×12 k-points, 2 runs (5 to 7 atoms): 525 to 626 s each on 16 vCPUs (AMD EPYC, Intel Xeon).", "r²SCAN bands of a free sheet with spin–orbit coupling in VASP, on 24×24 k-points, 2 runs (5 to 7 atoms): 370 to 746 s each on 16 vCPUs (AMD EPYC).", "r²SCAN+rVV10 relaxation of a free sheet in VASP, on 8×8 k-points (5 atoms): 721 s on 16 vCPUs (AMD EPYC).", "r²SCAN+rVV10 search for the stack's spacing in VASP, on 3×3 k-points (43 atoms): 1,486 s on 16 vCPUs (Intel Xeon).", "r²SCAN+rVV10 relaxation of the stack in VASP, on 3×3 k-points (43 atoms): 2,155 s on 16 vCPUs (AMD EPYC).", "a step, with no result: 2,851 s on 16 vCPUs (Intel Xeon).", "r²SCAN+rVV10 energy and dipole of the stack's upper sheet in VASP, on 3×3 k-points (15 atoms): 344 s on 16 vCPUs (Intel Xeon).", "r²SCAN+rVV10 energy and dipole of the stack's lower sheet in VASP, on 3×3 k-points (28 atoms): 481 s on 16 vCPUs (Intel Xeon)."]}